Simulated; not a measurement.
{"formula": "SrAu3Ga3", "space_group": "Pmmn", "property": "optical response and colour of a metal", "method": {"name": "r²SCAN", "program": "dft", "known_error": "In our tests on 21 metals, its reflectance near 633 nm missed the measured one by 4 percentage points in the median, but by 19 to 28 in copper, TiN and AuAl₂, and in an earlier test by 38 in VN."}, "notes": ["The spectrum is that of independent particles, without local fields or spin–orbit coupling. The free electrons' damping isn't calculated, but taken as 0.1 eV. The transitions between bands are smeared by 0.1 eV, and their lifetimes, which would smooth peaks and dips, are left out.", "A reflectance is a flat surface's at normal incidence, and the colour is that of its mirror reflection in daylight. They and ε are means over polarisations. The film is free-standing and has that mean ε, and the sunlight is AM1.5G. The sphere is far smaller than the wavelength, and a value for a range is a mean over photon energy.", "r²SCAN puts the filled d bands of Au too high, so any transitions from them begin too low, in a true metal by some tenths of an eV.", "The lowest plasmon is taken as the first energy at which ε₁ rises through zero with an ε₂ under 2, or under 5 if that zero is sharp. The strongest peak of energy loss can lie far higher. Over 8 eV ε₁ often grazes zero, so the plasmon can be many eV wide, and another zero could have counted. Its energy hasn't been tested against measurement."], "values": {"unscreened_plasma_energy_of_free_electrons_eV": 4.9, "least_unscreened_plasma_energy_over_polarisations_eV": 4.47, "polarisation_of_plasmon_and_onset": "along a", "lowest_plasmon_eV": 12.92, "interband_onset_eV": null, "reflectance_percent": {"450 nm": 56, "550 nm": 59, "633 nm": 68, "650 nm": 69}, "permittivity_at_633_nm": {"ε1": -12, "ε2": 15}, "interband_ε2": {"0.5 eV": 75, "0.75 eV": 57, "1 eV": 55, "1.25 eV": 41, "1.5 eV": 26, "2 eV": 14, "3 eV": 11, "5 eV": 5.3}, "plasmonic_quality_−ε1/ε2_at_633_nm": 0.79, "colour_CIELAB": {"L*": 82, "a*": 4, "b*": 4, "C*": 6}, "sunlight_absorbed_by_an_opaque_piece_percent": 31, "daylight_through_a_10_nm_film_percent": 29, "width_of_hyperbolic_range_eV": 0.0, "absorption_of_a_small_sphere_in_water_um2_per_um3": {"400 to 700 nm": 19, "700 to 1350 nm": 3.5}, "mean_interband_ε2_from_800_to_2500_nm": 50}, "structure": {"origin_choice": 2, "cell": {"a": 4.436, "b": 7.248, "c": 8.738}, "sites": [["Sr", "2a", 0.25, 0.25, 0.2459], ["Au", "2b", 0.25, 0.75, 0.4417], ["Au", "4e", 0.25, 0.0308, 0.8996], ["Ga", "2b", 0.25, 0.75, 0.1136], ["Ga", "4e", 0.25, 0.0575, 0.6083]], "relaxed_in": "r²SCAN", "starting_structure": "a guess, made by putting other elements into another crystal's structure, and relaxing or resizing it with learned potentials"}, "ground_state": {"method": "r²SCAN", "program": "dft", "energy_above_hull_meV_per_atom": 0, "magnetic_order": "none"}, "notes_on_the_results": {"notes": ["The free electrons' plasma energy is 4.90 eV (5.5 along a, 4.7 along b and 4.5 along c). The plasmon is given for light polarised along a, where the crystal conducts best. With the transitions between bands, the lowest plasmon lies at 12.92 eV, where that polarisation's ε₁ rises through zero and ε₂, with the free electrons' part, is 1.0.", "For light polarised along a, the ε₂ of the transitions between bands is already over 1 at 0.3 eV, the lowest energy that is looked at, so no onset is given. A clear window, in which it stays under 1 just above the plasmon, is looked for only where the plasmon lies under 5 eV.", "At 633 nm, depending on the polarisation, it reflects 73% along a, 64% along b and 68% along c, a contrast of 9 points.", "The absorption of a small sphere of it in water has no strong, clear peak between 0.5 and 5 eV, but rises to 94 μm² per μm³ by 5 eV. The sphere's plasmon needs ε₁ near −3.5 and a small ε₂."]}, "run_times": {"this_property": ["r²SCAN single point with independent-particle optics (14 atoms, 224 k-points, 112-point k-mesh for the optics, 200 bands, k·p interpolation between the k-points): 3.0 min on 4 vCPUs (AMD EPYC)."]}}